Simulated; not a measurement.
{"formula": "Ca2LaAl6", "space_group": "P6/mmm", "property": "electric field gradients and quadrupole couplings", "method": {"name": "r²SCAN", "program": "dft", "known_error": "In our tests on 74 crystals, 83 quadrupole couplings of various elements lay typically 10% from the measured ones, and within 25% four times in five, though small ones can be far off."}, "notes": ["The gradients are for atoms at rest. Vzz is the tensor's principal value of largest size. A coupling is the size of eQVzz/h, for the isotope's tabulated quadrupole moment Q (Stone, IAEA, INDC(NDS)-0833, 2021)."], "caution": "Some of these results are doubtful; see the notes after them.", "structure": {"cell": {"a": 7.989, "c": 3.825}, "sites": [["Ca", "2c", "1/3", "2/3", 0], ["La", "1a", 0, 0, 0], ["Al", "6k", 0.3346, 0, 0.5]], "relaxed_in": "r²SCAN", "starting_structure": "a calculated one from the Alexandria database"}, "values": {"sites": {"Ca": {"Vzz_1e21_V_per_m2": -0.13, "asymmetry": 0.0, "isotope": "43Ca", "quadrupole_coupling_size_MHz": 0.126, "highest_NQR_line_MHz": 0.027}, "La": {"Vzz_1e21_V_per_m2": -0.82, "asymmetry": 0.0, "isotope": "139La", "quadrupole_coupling_size_MHz": 4.1, "highest_NQR_line_MHz": 0.878}, "Al": {"Vzz_1e21_V_per_m2": 2.55, "asymmetry": 0.45, "Vzz_axis": "along c", "isotope": "27Al", "quadrupole_coupling_size_MHz": 9.04, "highest_NQR_line_MHz": 2.62}}}, "ground_state": {"method": "r²SCAN", "program": "dft", "energy_above_hull_meV_per_atom": 78, "magnetic_order": "none"}, "notes_on_the_results": {"notes": ["By Löwdin's projections, Al's p orbital along the axis of Vzz holds 0.72 electrons, and the two across it 0.79 each on average. These counts move charge from anions to cations, so they compare only between sites with like neighbours, and to about 0.03 electron. In our tests an imbalance of under 0.2 electron followed the gradient poorly.", "At Ca and La, a coarser mesh of k-points may change the gradient by up to a quarter, or by 0.04 × 10²¹ V/m² where it is small."]}, "run_times": {"this_property": ["r²SCAN single point with electric field gradients (9 atoms, 2,541 k-points): 8 s on 16 vCPUs (AMD EPYC).", "r²SCAN single point with electric field gradients (9 atoms, 1,088 k-points): 19 s on 4 vCPUs (Intel Xeon).", "r²SCAN single point (9 atoms, 637 k-points): 10 s on 4 vCPUs (AMD EPYC).", "Together these used 4.1 vCPU-minutes."]}}